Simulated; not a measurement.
{"formula": "LaPt5Si2", "space_group": "Immm", "property": "relaxed structure and formation energy", "method": {"name": "r²SCAN", "program": "our DFT code", "known_error": "On alloys and other crystals with few anions or none in our tests, it missed measured formation enthalpies by 0.05 eV per atom and volumes by 1.5% on average. Its competing phases and elements may have used one too. Put on one zero, their energies agreed within 0.13 meV per atom in nine of ten, but about one magnetic run in fifty ended in another state."}, "notes": ["A learned potential took the relaxation's first steps, and DFT finished it. No distortion of lower symmetry was looked for, except any that an order of spins or orbitals brings, so the crystal may be unstable against one.", "The values with spin–orbit coupling rest on a further run, with no atom moved. All the others leave it out. In our tests on six compounds, our DFT code and VASP differed by 0.01 eV per atom on average in the coupling's effect on the formation energy.", "The hull is built from a list of measured and predicted phases of these elements, in the same method. Most of those were relaxed by a learned potential and then loosely by DFT, which in a few left the potential's cell as it was.", "In our tests the cohesive energies of 22 transition metals missed by 0.4 eV per atom on average, and a compound carries its elements' errors in proportion.", "The states at the Fermi level are averaged over about 0.1 eV.", "A label such as Pt1 counts that element's sites, in the structure's order.", "The formation energy is relative to double hcp La, fcc Pt and diamond Si.", "Our list of phases has no other structure of this formula, so none was compared."], "values": {"formation_energy_eV_per_atom": -0.982, "energy_above_hull_meV_per_atom": 67, "cohesive_energy_eV_per_atom": 6.19, "band_gap_eV": 0.0, "states_at_fermi_level_per_eV_per_atom": 0.38, "unenhanced_sommerfeld_coefficient_mJ_per_K2_per_mol_of_atoms": 0.91, "density_g_per_cm3": 14.25, "volume_Å3_per_atom": 17.05, "magnetic_order": "none", "formation_energy_with_spin_orbit_eV_per_atom": -0.953, "band_gap_with_spin_orbit_eV": 0.0, "states_at_fermi_level_with_spin_orbit_per_eV_per_atom": 0.43, "dimensions_of_bonding": 3, "is_polar": false, "nearest_neighbours_Å": {"Pt–Si": 2.35, "La–Si": 3.2}, "neighbours": {"La": "4 Si at 3.20 Å, 14 Pt (8 at 3.26, 2 at 3.50 and 4 at 3.68 Å) and 2 La at 3.99 Å", "Pt1": "2 Si at 2.38 Å (180° apart), 8 Pt at 2.84 Å and 2 La at 3.50 Å", "Pt2": "3 Si (1 at 2.35 and 2 at 2.60 Å), 6 Pt at 2.78 to 2.94 Å and 3 La (2 at 3.26 and 1 at 3.68 Å)", "Si": "7 Pt (2 at 2.35, 1 at 2.38 and 4 at 2.60 Å) and 2 La at 3.20 Å"}, "shortest_distances_of_other_pairs_Å": {"Si–Si": 3.99}, "lowest_mixture_of_other_formulas": [{"formula": "La3Pt23Si11", "space_group": "Fm-3m", "share_of_atoms": 0.617, "formation_energy_eV_per_atom": -0.992, "structure_is_by_analogy": true}, {"formula": "LaPt3Si", "space_group": "P4mm", "share_of_atoms": 0.292, "formation_energy_eV_per_atom": -1.175, "structure_is_from": "the Materials Project"}, {"formula": "La2Pt8Si", "space_group": "Amm2", "share_of_atoms": 0.092, "formation_energy_eV_per_atom": -1.033, "structure_is_from": "OQMD"}], "energy_above_that_mixture_meV_per_atom": 67}, "structure": {"cell": {"a": 3.993, "b": 7.007, "c": 9.751}, "sites": [["La", "2a", 0, 0, 0], ["Pt", "2d", 0.5, 0, 0.5], ["Pt", "8l", 0, 0.1984, 0.3491], ["Si", "4j", 0.5, 0, 0.2562]], "relaxed_in": "r²SCAN", "before_relaxation": {"source": "a calculated one from the Open Quantum Materials Database", "space_group": "Immm", "cell": {"a": 4.009, "b": 7.077, "c": 9.788}, "sites": [["La", "2a", 0, 0, 0], ["Pt", "2d", 0.5, 0, 0.5], ["Pt", "8l", 0, 0.1986, 0.3498], ["Si", "4j", 0.5, 0, 0.2547]]}}, "notes_on_the_results": {"notes": ["The relaxed crystal is itself among the listed phases, one from OQMD.", "No lower state came from starting with parallel spins."]}, "run_times": {"relaxation_and_ground_state": ["The learned potential PET-MAD, first guess at the structure, which DFT may not use (8 atoms): 14 s on 4 vCPUs (Intel Xeon).", "Our DFT code, r²SCAN single point, 5 runs (8 atoms): from 9 s (288 k-points, light settings) to 19 s (640 k-points) on 4 vCPUs (AMD EPYC), summing to 70 s.", "Our DFT code, r²SCAN relaxation (8 atoms, 288 k-points, 6 steps): 13 s on 16 vCPUs (AMD EPYC).", "Our DFT code, r²SCAN single point with band energies (8 atoms, 320 k-points, bands at 286 k-points): 11 s on 16 vCPUs (AMD EPYC).", "Our DFT code, r²SCAN single point with density of states (8 atoms, 135 k-points, 1,080-point k-mesh for the density of states): 17 s on 4 vCPUs (AMD EPYC).", "Our DFT code, r²SCAN+SOC single point with density of states (8 atoms, 135 k-points, 1,080-point k-mesh for the density of states): 23 s on 16 vCPUs (AMD EPYC).", "Together these used 19 vCPU-minutes."]}}